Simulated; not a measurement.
{"formula": "Sn2Nb2O7", "space_group": "C2/m", "property": "band gap under pressure", "method": {"name": "r²SCAN, from cells of slightly less and more volume with the shape and atoms relaxed, at 0 K", "program": "dft", "known_error": "In our tests of r²SCAN on nine mostly stiff crystals without moments, the gap's dE/d ln V was on average 1.0 eV from the measured one and its dE/dP 7 meV per GPa, though a soft crystal's error per GPa can be many times that."}, "notes": ["The slopes leave out spin–orbit coupling, which can change them.", "The remaining notes are on the crystal's structure and ground state.", "The gap in r²SCAN is typically 20 to 30% too narrow, by our tests."], "caution": "Some of these results are doubtful; see the notes after them.", "structure": {"cell": {"a": 8.043, "b": 7.209, "c": 5.433, "beta": 93.94}, "sites": [["Sn", "4g", 0, 0.2641, 0], ["Nb", "4i", 0.2417, 0, 0.5007], ["O", "2c", 0, 0, 0.5], ["O", "4i", 0.3871, 0, 0.7972], ["O", "8j", 0.1977, 0.3111, 0.7021]], "relaxed_in": "r²SCAN", "starting_structure": "a calculated one from the Alexandria database"}, "values": {"gap_slope_with_pressure_meV_per_GPa": -151, "gap_slope_with_log_volume_eV": 8.64, "least_direct_gap_slope_with_log_volume_eV": 8.02, "hydrostatic_bulk_modulus_GPa": 57.1}, "ground_state": {"method": "r²SCAN", "program": "dft", "energy_above_hull_meV_per_atom": 100, "band_gap_eV": 1.92, "band_gap_with_spin_orbit_eV": 1.91, "magnetic_order": "none"}, "notes_on_the_results": {"notes": ["With 2% less and more volume (steps of 0.02 in ln V), and the shape and atoms relaxed, the pressure changes by +1.28 and −1.01 GPa, which is a bulk modulus of 57.1 GPa. Each 1% of volume changes a by 0.02%, b by 0.83% and c by 0.16%, and the angles too.", "The r²SCAN gap changes by −176 meV when squeezed and by +170 meV when stretched, so dE/d ln V is 8.64 eV and dE/dP is −151.4 meV per GPa.", "The least direct gap changes by −162 meV when squeezed and by +158 meV when stretched, so its dE/d ln V is 8.02 eV and its dE/dP is −140.4 meV per GPa.", "Its elastic constants didn't settle whether the structure is mechanically stable, and these results are for it with its symmetry kept."]}, "run_times": {"this_property": ["r²SCAN relaxation in a fixed cell, 9 runs (11 atoms, 250 k-points): from 6 s (1 step) to 21 s (5 steps) on 16 vCPUs (AMD EPYC), summing to 2.0 min.", "r²SCAN single point with band energies, 3 runs (11 atoms, 72 k-points): from 10 s (bands at 48 k-points) to 11 s (bands at 71 k-points) on 4 vCPUs (AMD EPYC), summing to 31 s.", "Together these used 35 vCPU-minutes."]}}